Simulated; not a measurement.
{"formula": "La2O3", "space_group": "P-3m1", "property": "the elastic constants, and the bulk, shear and Young's moduli", "method": {"name": "small strains, starting from the crystal as relaxed in revPBE+D3", "program": "our DFT code", "run_in": "revPBE+D3", "as_run": ["Our DFT code strained the relaxed crystal, in revPBE+D3."], "by_quantity": ["bulk modulus: revPBE+D3, Hill's mean"], "in_general": "The cell is strained slightly along each independent direction, its atoms are relaxed, and the elastic constants are read from the stresses, in the ground state's own method and magnetic order. The moduli are Hill's means for a dense polycrystal at 0 K. They say how a perfect crystal gives at first, and nothing of when it yields or breaks. Our DFT code, VASP or ABINIT gives the forces and stresses, and our own scripts fit the constants to them. Outside our DFT code they also relax the atoms, and they correct VASP's stress for its cutoff."}, "notes": ["Our DFT code strained the relaxed crystal, in revPBE+D3."], "caution": "Some of these results are doubtful; see the notes after them.", "values": {"bulk_modulus_in_GPa": 117, "shear_modulus_in_GPa": 41, "Young's_modulus_in_GPa": 111}, "structure": {"cell": {"a": 3.923, "c": 6.101}, "sites": [["La", "2d", "1/3", "2/3", 0.2456], ["O", "1a", 0, 0, 0], ["O", "2d", "1/3", "2/3", 0.6463]], "relaxed_in": "revPBE+D3", "starting_structure": "a calculated one from the Materials Project"}, "notes_on_the_results": {"notes": ["Elastic constants in GPa (atoms relaxed under strains of about 1%, x along a and y in the plane of a and b): C₁₁ = 203, C₁₂ = 122, C₁₃ = 80.6, C₃₃ = 128, C₄₄ = 62.4, C₁₄ = 29.3.", "A polycrystal, by Hill's mean: bulk modulus 117 GPa, shear modulus 41.4 GPa, Young's modulus 111 GPa, Poisson's ratio 0.34. The crystal is so anisotropic that the mean is only a rough guide, since Reuss's and Voigt's bounds put the shear modulus between 33.2 and 49.6 GPa."]}, "run_times": {"this_calculation": ["Our DFT code, revPBE+D3 relaxation in a fixed cell for the elastic constants, 4 runs (5 atoms, 288 k-points): from 8 s to 17 s (both of those: 4 steps) on 4 vCPUs, summing to 53 s."]}}